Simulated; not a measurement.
{"formula": "Pt4Cu3Sb", "space_group": "I4/mmm", "property": "Mössbauer parameters", "of": {"nucleus": "121Sb"}, "method": {"name": "r²SCAN", "program": "dft", "known_error": "In our tests its isomer shifts missed 16 measured ones by 0.5 mm/s on average, and its quadrupole couplings missed 83 measured ones of various elements, three of them Sb's, by 10% in the median."}, "notes": ["The parameters are for atoms at rest. Velocities are for the γ ray of 37.13 keV. The coupling is eQVzz, for the ground level's tabulated quadrupole moment Q of −543 mb (Stone, IAEA, INDC(NDS)-0833, 2021).", "The isomer shift is against InSb, from the density at the nucleus by a straight line that is fitted to the measured shifts of 16 sites. In our tests that line put InSb itself at +0.47 mm/s, and not at zero. How well it ranks similar crystals hasn't been tested.", "Spin–orbit coupling is left out, which can move the gradients at and beside Pt and Sb. In our tests it moved some heavy elements' by next to nothing, and Bi's in Bi₂Se₃ by over half."], "structure": {"cell": {"a": 4.019, "c": 14.358}, "sites": [["Pt", "8g", 0, 0.5, 0.1296], ["Cu", "2a", 0, 0, 0], ["Cu", "4e", 0, 0, 0.2488], ["Sb", "2b", 0, 0, 0.5]], "relaxed_in": "r²SCAN", "starting_structure": "a calculated one from the Alexandria database"}, "values": {"sites": {"Sb": {"isomer_shift_mm_per_s": 2.49, "quadrupole_coupling_mm_per_s": 2.46, "Vzz_1e21_V_per_m2": -5.6, "asymmetry": 0, "Vzz_axis": "along c"}}}, "ground_state": {"method": "r²SCAN", "program": "dft", "energy_above_hull_meV_per_atom": 23, "magnetic_order": "none"}, "notes_on_the_results": {"notes": ["By Löwdin's projections, Sb's valence shell holds 1.59 s and 3.33 p electrons, of which the p orbital along the axis of Vzz holds 1.13 electrons, and the two across it 1.10 each on average. These counts move charge from anions to cations, so they compare only between sites with like neighbours, and to about 0.03 electron. In our tests an imbalance of under 0.2 electron followed the gradient poorly. In a few test crystals an s electron was worth about −19 mm/s of shift, and a p electron +1."]}, "run_times": {"this_property": ["r²SCAN single point with electric field gradients (8 atoms, 3,200 k-points): 16 s on 16 vCPUs (AMD EPYC).", "r²SCAN single point with electric field gradients (8 atoms, 1,728 k-points): 34 s on 4 vCPUs (AMD EPYC).", "r²SCAN single point (8 atoms, 800 k-points): 22 s on 4 vCPUs (AMD EPYC).", "Together these used 8.0 vCPU-minutes."]}}